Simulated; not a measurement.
{"formula": "HoB2", "space_group": "P6/mmm", "property": "relaxed structure and ground state", "method": {"name": "rev-vdW-DF2", "program": "VASP 6.6.1", "in_general": "The crystal is relaxed with density functional theory in VASP, a plane-wave PAW code, using rev-vdW-DF2, a nonlocal van der Waals functional, with spin. DFT starts from a learned potential's guess (PET-MAD or PET-OMat) where that lies near the starting structure, and from the starting structure too where the guess goes far. A few collinear magnetic orders are tried wherever a moment survives, and the relaxation keeps the starting symmetry unless such an order lowers it. All this is at 0 K, for perfectly ordered crystals, without zero-point energy, spin–orbit coupling or a Hubbard U. VASP gives the energies, forces and stresses, and our own optimiser moves the atoms and the cell, with the stress corrected for the finite cutoff.", "caveats": ["Holding 4f in the core can leave false steps in formation energy against La and Lu, which keep it in the valence. We haven't measured them in rev-vdW-DF2. A frozen 4f shell overstates the lanthanides' contraction. In our r²SCAN tests against measured cells, insulators' volumes were typically 2% too large with Pr or Nd and 1 to 2% too small with Dy to Tm, against 0.5% too large with Y, La or Lu.", "Our PAW files hold the 4f electrons of Ho in the core, as those of a trivalent ion, so its 4f moments and levels are left out unless a method treats that shell by name."]}, "notes": ["Ho is calculated as trivalent, with its 4f electrons held in the core, so their moment and levels are left out.", "Holding 4f in the core can leave false steps in formation energy against La and Lu, which keep it in the valence. We haven't measured them in rev-vdW-DF2. A frozen 4f shell overstates the lanthanides' contraction. In our r²SCAN tests against measured cells, insulators' volumes were typically 2% too large with Pr or Nd and 1 to 2% too small with Dy to Tm, against 0.5% too large with Y, La or Lu."], "values": {"volume_Å3_per_atom": 11.79, "density_g_per_cm3": 8.76, "formation_energy_eV_per_atom": -0.657, "band_gap_eV": 0.0, "magnetic_order_without_4f_moments": "none"}, "structure": {"cell": {"a": 3.27, "c": 3.82}, "sites": [["Ho", "1a", 0, 0, 0], ["B", "2d", "1/3", "2/3", 0.5]], "relaxed_in": "rev-vdW-DF2", "starting_structure": "a measured one from the Crystallography Open Database", "before_relaxation": {"space_group": "P6/mmm", "cell": {"a": 3.281, "c": 3.813}, "sites": [["Ho", "1a", 0, 0, 0], ["B", "2d", "1/3", "2/3", 0.5]]}}, "measured": ["Measured at an unlisted temperature: a = 3.281 Å and c = 3.813 Å (Institute of Physics, Conference Series 37, 255, 1978; COD 1510717). The relaxed volume is 0.5% smaller."], "notes_on_the_results": {"notes": ["Relaxed HoB₂: space group P6/mmm, 3 atoms in the primitive cell, 11.79 Å³ per atom, 8.76 g/cm³", "Neighbours: Ho has 12 B at 2.69 Å and 6 Ho at 3.27 Å. B has 3 B at 1.89 Å and 6 Ho at 2.69 Å.", "Formation energy: −0.657 eV per atom, from hcp Ho (space group P6_3/mmc) and α-rhombohedral B (space group R-3m).", "Magnetism: no moments. No lower state came from starting with parallel spins. Ho's 4f moment is left out, since its 4f electrons are held in the core.", "Band gap (rev-vdW-DF2): none, so it is a metal. The density of states at the Fermi level, averaged over about 0.1 eV, is 0.32 per eV per atom."]}, "run_times": {"this_calculation": ["VASP, rev-vdW-DF2 single point, 3 runs (3 atoms, light settings): from 11 s (180 k-points, spin-polarised) to 17 s (900 k-points, spin-polarised) on 16 vCPUs, summing to 39 s.", "The learned potential PET-OMat, finite-difference Hessian to precondition DFT's relaxation, 2 runs (3 atoms): 8 to 9 s each on 4 vCPUs (Intel Xeon).", "VASP, rev-vdW-DF2 relaxation, 2 runs (3 atoms, 3 steps): 25 s (648 k-points) and 45 s (3,584 k-points) on 16 vCPUs.", "VASP, rev-vdW-DF2 single point with band energies (3 atoms, 1,440 k-points, bands at 248 k-points): 25 s on 16 vCPUs (AMD EPYC).", "Together these used 37 vCPU-minutes."]}}